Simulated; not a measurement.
{"title": "Diffusion of Be through CoSi₂, by Si vacancies", "series": ["Be in silicides, on a non-metal's site", "Guests in CoSi₂, on the Si site"], "method": "Plane-wave PAW DFT in our DFT code, in a neutral periodic cell of the ideal crystal, of fixed size, at 0 K, with no zero-point energy or spin–orbit coupling. The learned potential PET-OMat-S 1.0 proposed starting structures, and gives none of the values. r²SCAN relaxed them with quicker settings: a 2×2×2 k-mesh, a smearing of 0.2 eV, coarser grids, larger cores for a host's late metals, and plane waves that fade out around 390 eV. r²SCAN's energies are single points at those structures, on a 5×5×5 mesh (interpolated from a coarser one) with that cutoff at 510 eV and a search for lower electronic and magnetic states, and are extrapolated from a smearing of 0.1 eV to none. PBEsol, RPBE and optB86b-vdW gave single points on the coarse mesh, with spin only where r²SCAN has moments and with those structures stretched to each one's own lattice, and take r²SCAN's correction for the mesh.", "search": "The potential found 21 forms and tried 96 paths between them. r²SCAN then made 18 relaxations, screened the saddles that could matter by single points, and made 9 climbing-image elastic bands, from bent starts. No saddle's vibrations were calculated. The search allows one vacancy, within 4.8 Å of the guest, and at most one host atom on a wrong site, so it leaves out clusters of vacancies. This is diffusion through the perfect lattice, while in a real film grain boundaries are often much faster.", "definitions": "The migration barrier is the highest saddle of the lowest path found on which the guest can travel without end, over the defect's lowest form. The pair has to travel as a whole, so the vacancy must also get round the guest, or leave it and come back. A binding energy is positive where the two attract. The activation energies are the highest saddle over the lone guest on its site, with and without the cost of making the vacancy, and hold at low temperature while few guests are paired. But where a vacancy costs less than the binding energy, most guests on these sites are paired in equilibrium, so the one with equilibrium vacancies counts from the pair, and equals the migration barrier. Clusters aren't allowed for. A guest that prefers another sort of site has to pay that difference too. A removed host atom goes to a reservoir at either of two limits. Each is where the host meets that pure element (hexagonal close-packed Co; diamond-cubic Si) or, if that comes first, where the other element's vacancies cost nothing. Each method has its own limits, which are named as in r²SCAN. These are outer bounds, which ignore antisites, the host's other compounds and any that the guest would form. A relaxation volume is by how much the defect would swell a free crystal, and directions are on the conventional cell's three axes.", "known_errors": "Against measurements, the main method's activation energies with equilibrium vacancies, taken at a pure element's chemical potential or midway between the two and not at these records' narrower limits, were 51% off on average (2.25 eV, and at worst 101% too high, for Mo in MoSi₂) for 10 cases in TiC, ZrC, NbC, NiAl, MoSi₂, TiSi₂, CoSi₂ and TiN, and 9 were too high. That misses our mark for the values. The other functionals erred alike. The cell's size and the search's limits explain a part. The rest, which wasn't tested, is probably that real samples are off stoichiometry, and diffuse by clusters of defects or along boundaries. So diffusion in a real film may be many decades faster. The barrier wasn't checked apart from the other terms. In tests, a final mesh 1.6 times as dense moved 9 barriers by 0.01 eV on average (0.4% of their size, and 0.03 eV at most), and 21 vacancies' formation energies by 0.03 eV on average (1.4% of their size, and 0.13 eV at most). Cells of twice the size moved 14 barriers by 0.09 eV on average (3.0% of their size, and 0.39 eV at most), and 12 vacancies' formation energies by 0.07 eV on average (2.3% of their size, and 0.29 eV at most). VASP in our DFT code's place moved 7 barriers by 0.01 eV on average (0.3% of their size, and 0.02 eV at most), and 4 vacancies' formation energies by 0.01 eV on average (0.3% of their size, and 0.02 eV at most). The search can miss a lower path or form. Of 53 routes that a test searched again, twice as hard and with other potentials, 4 ended with a saddle or a resting form over 0.1 eV lower, and 2 with one that much higher, by up to 23% of the barrier. Binding energies are less sure in proportion. The denser mesh moved 7 of them by 0.03 eV on average (9% of their size, and 0.06 eV at most), and the larger cells moved 10 by 0.04 eV (10%, and 0.14 eV at most).", "doubts": ["Some of these results are doubtful; see the notes after them."], "host": {"name": "CoSi₂", "structure": "fluorite", "space_group": "Fm-3m (225)", "r²SCAN lattice constants, Å": [5.316, 5.316, 5.316], "r²SCAN bulk modulus, GPa": 197, "supercell": "192 sites, at least 15.04 Å from their images", "formation energy, eV per atom": {"r²SCAN": -0.41, "PBEsol": -0.58, "RPBE": -0.41, "optB86b-vdW": -0.45}, "r²SCAN mean Bader charges, e": {"Co": -1.16, "Si": 0.58}, "r²SCAN chemical potentials, in eV from the pure elements'": {"Co-rich": {"Co": 0.0, "Si": -0.62}, "Si-rich": {"Co": -1.23, "Si": 0.0}}}, "values": {"migration barrier, eV": {"r²SCAN": 1.69, "PBEsol": 1.53, "RPBE": 1.43, "optB86b-vdW": 1.48}, "vacancy's formation energy, eV": {"against pure Si": {"r²SCAN": 2.34, "PBEsol": 2.58, "RPBE": 2.0, "optB86b-vdW": 2.21}, "Co-rich": {"r²SCAN": 1.73, "PBEsol": 1.71, "RPBE": 1.38, "optB86b-vdW": 1.54}, "Si-rich": {"r²SCAN": 2.34, "PBEsol": 2.58, "RPBE": 2.0, "optB86b-vdW": 2.21}}, "activation energy with equilibrium vacancies, eV": {"Co-rich": {"r²SCAN": 3.38, "PBEsol": 3.2, "RPBE": 2.78, "optB86b-vdW": 2.99}, "Si-rich": {"r²SCAN": 3.99, "PBEsol": 4.07, "RPBE": 3.4, "optB86b-vdW": 3.66}}, "binding energy of the lowest pair, eV": {"r²SCAN": 0.04, "PBEsol": 0.04, "RPBE": 0.04, "optB86b-vdW": 0.04}, "activation energy at a fixed concentration of vacancies, eV": {"r²SCAN": 1.65, "PBEsol": 1.49, "RPBE": 1.4, "optB86b-vdW": 1.45}, "r²SCAN binding energy of a pair 4.6 Å apart, eV": 0.04, "the path's highest hop that moves the guest": {"in which": "the guest moves 2.28 Å", "its top over the lowest pair, eV": {"r²SCAN": 0.89, "PBEsol": 0.94, "RPBE": 0.86, "optB86b-vdW": 0.96}}, "directions": "That barrier is for travel in all three dimensions.", "agreement": "r²SCAN, PBEsol, RPBE and optB86b-vdW put the migration barrier from 1.43 to 1.69 eV, a spread of 15% of r²SCAN's value."}, "rates": {"about": "Each is log₁₀ of a rate in s⁻¹, as ν exp(−E/kT) with that functional's energy. ν is 6.1 THz, the frequency in a sine-shaped well of the limiting hop's r²SCAN height, length and mass. That leaves out the entropy and the number of equivalent hops, which can add two or more decades, and an error of 0.1 eV is 0.75 decades at 400 °C.", "one pair's passages over the highest saddle": {"100 °C": {"r²SCAN": -10.0, "PBEsol": -7.9, "RPBE": -6.6, "optB86b-vdW": -7.3}, "400 °C": {"r²SCAN": 0.1, "PBEsol": 1.3, "RPBE": 2.0, "optB86b-vdW": 1.7}, "800 °C": {"r²SCAN": 4.9, "PBEsol": 5.6, "RPBE": 6.0, "optB86b-vdW": 5.8}}}, "the lowest form, in r²SCAN": {"form": "The guest is on a site of Si, 0.27 Å from its centre. Empty site: Si (4.3 Å from the guest).", "guest's nearest atoms' distances, Å": {"Co": [2.32, 2.35, 2.35, 2.36], "Si": [2.46, 2.46, 2.47, 2.81, 2.81, 2.82]}, "guest's Bader charge, e": 1.54, "guest's Bader volume, Å³": 2.6, "guest's moment, μB": 0.0, "relaxation volume, Å³": -7.4, "atoms around the guest (x y z from it, Å)": "Co 1.35 1.34 -1.34; Co -1.45 -1.45 -1.14; Co -1.45 1.15 1.46; Co 1.15 -1.45 1.46; Si -0.12 -0.12 -2.45; Si -0.11 2.46 0.12; Si 2.46 -0.12 0.12; Si -2.80 -0.15 0.15; Si -0.14 -2.80 0.15; Si -0.14 -0.14 2.82"}, "the highest saddle, in r²SCAN": {"on a hop in which": "an atom of Si moves 2.75 Å", "that atom's nearest atoms' distances, Å": {"Co": [2.14, 2.17, 2.42, 2.52], "Si": [2.51, 2.62, 2.78], "Be": [2.69]}, "guest's nearest atoms' distances, Å": {"Co": [2.24, 2.28, 2.28, 2.36], "Si": [2.48, 2.5, 2.59, 2.6, 2.69, 2.72]}, "guest's Bader charge, e": 1.54, "guest's Bader volume, Å³": 2.5, "guest's moment, μB": 0.0, "relaxation volume, Å³": -6.5, "atoms around the guest (x y z from it, Å)": "Co 1.35 -1.24 1.28; Co 1.08 1.75 -1.00; Co -1.34 -1.17 -1.43; Co -1.47 1.44 1.15; Si -0.01 -2.47 -0.09; Si -0.08 0.06 2.50; Si 2.58 0.20 -0.03; Si 0.00 0.24 -2.59; Si 0.50 2.24 1.40; Si -2.72 0.10 -0.15"}, "path": {"about": "Energies here are r²SCAN's with the quicker settings, over form A, which is the lowest with the final ones. These hops can be repeated without end, and each round advances the guest by 1.88 Å along [1 -1 0] on average.", "forms": {"A": {"energy, eV": 0.0, "form": "The guest is on a site of Si, 0.27 Å from its centre. Empty site: Si (4.3 Å from the guest)."}, "B": {"energy, eV": 0.03, "form": "The guest is on a site of Si, 0.03 Å from its centre. Empty site: Si (3.8 Å from the guest)."}, "C": {"energy, eV": 0.1, "form": "The guest is on a site of Si, 0.17 Å from its centre. Empty site: Si (2.8 Å from the guest)."}, "D": {"energy, eV": 0.64, "form": "The guest lies off the sites, 2.18 Å from the nearest. Empty sites: Si (2.2 Å from the guest), Si (2.2 Å from the guest)."}}, "hops": [{"from": "A", "to": "B", "in which": "an atom of Si moves 2.74 Å", "top, eV": 1.58}, {"from": "B", "to": "C", "in which": "an atom of Si moves 2.75 Å", "top, eV": 1.68}, {"from": "C", "to": "D", "in which": "the guest moves 2.28 Å", "top, eV": 0.87}, {"from": "D", "to": "C", "in which": "the guest moves 2.28 Å", "top, eV": 0.87}, {"from": "C", "to": "B", "in which": "an atom of Si moves 2.75 Å", "top, eV": 1.68}, {"from": "B", "to": "A", "in which": "an atom of Si moves 2.74 Å", "top, eV": 1.58}]}, "notes_on_the_results": {"doubts": ["A host atom's hop limits the path, and atoms can take wrong sites well under its top. Cycles with two host atoms on wrong sites weren't tried, so the barrier is an upper bound."]}, "run_times": ["r²SCAN relaxation of the perfect supercell, in our DFT code (192 atoms): 121 s on 16 vCPUs (AMD EPYC).", "r²SCAN single points at the full cutoff, on the fine mesh with a search for lower electronic states, and on the coarse mesh, in our DFT code, 2 runs (191 to 192 atoms): 898 to 1,051 s each on 32 vCPUs (AMD EPYC).", "single points in PBEsol, RPBE, optB86b-vdW, in our DFT code, 2 runs (191 to 192 atoms): 211 to 218 s each on 8 vCPUs (AMD EPYC).", "relaxations of a reference crystal or molecule in each functional, in our DFT code, 8 runs (2 to 8 atoms): 6 to 29 s each on 8 vCPUs (AMD EPYC).", "a search for forms and paths with the learned potential PET-OMat-S 1.0, which only proposes structures (191 atoms): 3,565 s on 8 vCPUs (AMD EPYC).", "a stretch of the search for the lowest path, which is many r²SCAN relaxations and elastic bands, in our DFT code (191 atoms): 298 s on one H100.", "r²SCAN single points at the full cutoff, on the fine mesh with a search for lower electronic states, and on the coarse mesh, in our DFT code, 6 runs (191 to 192 atoms): 62 to 76 s each on one H100.", "single points in PBEsol, RPBE, optB86b-vdW, in our DFT code, 2 runs (191 to 192 atoms): 21 to 41 s each on one H100.", "a search for single sites' forms with the learned potential PET-OMat-S 1.0, which only proposes structures, 2 runs (191 to 192 atoms): 112 to 312 s each on 4 vCPUs (AMD EPYC).", "r²SCAN relaxations of one site, in our DFT code, 2 runs (191 to 192 atoms): 146 to 213 s each on 8 vCPUs (AMD EPYC, AMD EPYC 9755)."]}